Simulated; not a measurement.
{"formula": "HfO2", "space_group": "Pca2_1", "property": "point defect", "of": {"defect": "P on O's site", "site": ["O", "4a", 0.133, 0.43, 0.3602]}, "method": {"name": "HSE06 supercell at one k-point, with the atoms relaxed from where r²SCAN left them after a search in PBEsol, and corrected for its size, with r²SCAN's changes of energy in a larger supercell of 192 atoms", "program": "VASP 6.6.1, with our DFT code for the band gap and the permittivities, and pydefect 0.10.1 for the correction", "known_error": "This sort of defect wasn't checked systematically, but donors' levels deeper than 0.1 eV were 0.3 eV from measured ones on average, and anion vacancies' 0.5 eV; those tests had no larger supercell and no relaxation in the hybrid. This method failed a later check on impurities of many sorts, though it would have passed without the cases in Ge. It missed 11 of 52 measured levels, and we allowed at most a fifth. With each missed one put at a band edge, it was off by 17% of the gap on average, and a guess of mid-gap by 24%. That leaves out 54 more, which it hadn't settled or hadn't been run for. Of the 33 in hosts other than Ge it missed 2, and was off by 9%, against that guess's 24%."}, "notes": ["VASP then relaxed the perfect cell and five of the defect's structures in HSE06, on the same lattice. The perfect cell's atoms moved by up to 0.01 Å, which gained 0.02 eV, and the defect's structures were given the same moves beforehand. The valence-band top is the perfect cell's highest level, moved by r²SCAN's step from its k-point to the true top, and the gap of 6.1 eV is HSE06's by our DFT code. These values leave out spin–orbit coupling, which narrows the ground state's gap by 0.05 eV.", "The remaining notes are on the crystal's structure and ground state.", "The gap in r²SCAN is typically 20 to 30% too narrow, by our tests."], "caution": "Some of these results are doubtful; see the notes after them.", "values": {"host_band_gap_eV": 6.08, "stable_charges": [3, 1, -1], "further_charges_may_be_stable": true, "transition_levels": [{"charges": "+3/+1", "above_valence_band_eV": 2.86, "below_conduction_band_eV": 3.22}, {"charges": "+1/-1", "above_valence_band_eV": 3.33, "below_conduction_band_eV": 2.76}]}, "structure": {"cell": {"a": 5.247, "b": 5.031, "c": 5.06}, "sites": [["Hf", "4a", 0.0325, 0.233, 0], ["O", "4a", 0.133, 0.43, 0.3602], ["O", "4a", 0.2321, 0.9611, 0.7499]], "relaxed_in": "r²SCAN", "starting_structure": "a calculated one from the Materials Project"}, "ground_state": {"method": "r²SCAN", "program": "our DFT code", "energy_above_hull_meV_per_atom": 20, "magnetic_order": "none"}, "notes_on_the_results": {"notes": ["Charges from +3 to −1 were calculated, in a supercell of 96 atoms whose images lie 10.5 Å apart. There, at one mean-value k-point, away from Γ, VASP relaxed 69 defect structures with PBEsol, and then, with r²SCAN, the best at each charge that the defect held. A relaxation stops, often at its first step in the second functional, once it is predicted to gain under 4 meV more in the first or 8 meV in the second, and that gain is counted. One that runs out of steps may have up to 50 meV left. The size correction (after Kumagai and Oba) uses a static permittivity of 19 to 24 by axis. Each of two sites of O had its own search through the charges. The numbers here are for the site O1, on which the defect costs least in r²SCAN, to within 0.05 eV, at a charge of 0.", "With r²SCAN, VASP also relaxed the states that are stable or nearly so in a larger supercell, of 192 atoms whose images lie 14.3 Å apart, and corrected them likewise. That changed their energies by +0.11 eV at +3, 0.00 eV at +2, +0.03 eV at +1, 0.00 eV at 0 and 0.00 eV at −1. HSE06 wasn't run in that cell, and its energies at those charges are given the same changes.", "As the Fermi level rises through the gap, the defect's charge goes from +3 to +1, then −1. (+3/+1) lies 2.86 eV above the valence-band top and 3.22 eV below the conduction-band bottom. It takes more than one electron at once (negative U), and there the charge +2 lies 0.50 eV higher. (+1/−1) lies 3.33 eV above the valence-band top and 2.76 eV below the conduction-band bottom. It takes more than one electron at once, but there the charge 0 lies 0.08 eV higher, so near that a negative U isn't shown.", "Counting from the valence-band top, the study from r²SCAN's energies, in the same gap, has (+3/+1) at 2.74 eV; (+1/0) at 3.18 eV; (0/−1) at 3.26 eV.", "At a charge of −1, it has 4 Hf at 2.35 to 2.81 Å and 5 O at 2.63 to 2.85 Å, where O had 3 Hf at 2.03 to 2.14 Å and 5 O at 2.52 to 2.98 Å, and lies 0.6 Å off the site. At a charge of +1, it has 1 O at 1.74 Å, where O had 3 Hf at 2.03 to 2.14 Å (of which 3 Hf are now 2.45 to 2.51 Å away), and lies 0.7 Å off the site. At a charge of +3, it has 2 O at 1.65 Å, where O had 3 Hf at 2.03 to 2.14 Å (of which 3 Hf are now 2.36 to 3.40 Å away), and lies 1.1 Å off the site.", "The defect's own relaxation in HSE06 gained 0.02 eV at +3, 0.03 eV at +2, 0.03 eV at +1, 0.02 eV at 0 and 0.02 eV at −1.", "The following capture's numbers are only for information, and aren't settled, since one of its two states isn't counted as stable. At a charge of −1 the defect can capture a hole from the valence-band top, which frees 3.25 eV. The atoms then move, by 2.6 amu^½ Å in mass-weighted distance, and give 0.95 eV to phonons, so the emission peaks at 2.30 eV. Of that relaxation, 0.32 eV is the correction for the cell's size, mostly for the ions' polarisation beyond it. The motion and its forces are only those within the cell. By the forces that set off that motion, the phonons' mean energy is 58 meV, and so the Huang–Rhys factor is 16. That makes the band 0.55 eV wide at half its height in the cold, and 0.61 eV at 300 K. The two states' parabolas cross 1.4 eV up, which is the classical barrier to capture without light. Any error in HSE06's gap passes into these energies. This capture is at the level (0/−1), 3.25 eV above the valence-band top and 2.83 eV below the conduction-band bottom. That isn't among the levels above, since the state at a charge of 0 misses being stable by 0.08 eV where it comes nearest. In that state, with one unpaired electron and 51% of the atoms' spin on one P, it has 3 Hf at 2.37 to 2.50 Å and 5 O at 2.62 to 2.86 Å, where O had 3 Hf at 2.03 to 2.14 Å and 5 O at 2.52 to 2.98 Å, and lies 0.4 Å off the site.", "The levels on the other site are only for information, and are from r²SCAN's energies in the first supercell, counted from HSE06's valence-band top. On O2 it costs 0.19 eV more in mid-gap, and has (+3/+1) at 3.17 eV; (+1/−1) at 3.35 eV.", "No charge more positive than +3 was calculated, though it may reach one, so a level may be missing. Only the nearest neighbours are listed, so longer bonds may be left out. An element's sites are numbered in the order in which the structure lists them.", "HSE06 often makes so wide a gap too narrow, by a few tenths of an eV or, in the widest, by over 2 eV, so levels may lie further from one edge or both than is given, and one just inside the true gap may be missed.", "The functionals r²SCAN and HSE06 agree that this defect can turn positive (a donor level) or negative (an acceptor level), but not on its charges: in r²SCAN it is stable at a charge of +3, +1, 0 and −1; in HSE06 at +3, +1 and −1. A level counts here however deep it is, and needn't dope the crystal. Further charges may be stable in each. The one level that can be compared is (+3/+1): r²SCAN and HSE06 put it 45% and 47% of the way up their gaps, and differ by 2% of the gap. These results aren't independent: the hybrid starts from r²SCAN's structures and spins and tries no other charge, and r²SCAN takes HSE06's band edges. The defect wasn't calculated in DD-RSH-CAM.", "The remaining notes are on the crystal's structure and ground state.", "The crystal lies 20 meV per atom above another structure of this formula, a measured one (COD 1528988) in space group P2_1/c."]}, "run_times": {"this_property": ["Our DFT code, r²SCAN single point (12 atoms, 96 k-points): 13 s on 4 vCPUs (AMD EPYC).", "Our DFT code, HSE06 single point with band energies (12 atoms, 36 k-points, bands at 10 k-points): 60 s on 16 vCPUs (AMD EPYC).", "Our DFT code, r²SCAN single point with band energies (12 atoms, 128 k-points, bands at 4 k-points): 17 s on 4 vCPUs (AMD EPYC).", "Our DFT code, r²SCAN DFPT Γ-point phonons, permittivity and Born charges with their ground state (12 atoms, 96 k-points, further k-points of its own for the field's response): 32 s on 16 vCPUs (AMD EPYC).", "pydefect, finite-size charge corrections, 80 runs: 2 to 4 s each on 4 vCPUs, summing to 3.0 min.", "Its runs, timed or not, include those on the perfect crystal, and the semilocal search for the defect's structures."]}}